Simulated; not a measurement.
{"formula": "Ti4Fe2In5", "space_group": "P2/m", "property": "magnetic moments under pressure", "method": {"name": "r²SCAN, from cells of slightly less and more volume with the shape and atoms relaxed, at 0 K", "program": "dft", "known_error": "In our tests of r²SCAN on three strongly magnetic metals, the net moment's fall with pressure was within 12% of the measured one in two of them, but three times too small in YFe₂, and in 29 crystals whose d ln m/d ln V was 1 or more, another meta-GGA found no magnetic order in half, and typically differed by a factor of two in the rest."}, "notes": ["The remaining notes are on the crystal's structure and ground state.", "r²SCAN puts the magnetic metals Cr, Fe and Co too low in energy beside many of their compounds, so one that has been made can seem unstable, most of all where that element is among its competing phases.", "r²SCAN can give a metal moments that are too large, or that the real one lacks, and can choose the wrong order."], "caution": "The crystal's structure or ground state is in some doubt; see the notes after the results.", "structure": {"cell": {"a": 7.327, "b": 3.111, "c": 8.862, "beta": 95.62}, "sites": [["Ti", "2m", 0.3101, 0, 0.1636], ["Ti", "2m", 0.307, 0, 0.5639], ["Fe", "2n", 0.4225, 0.5, 0.3686], ["In", "1b", 0, 0.5, 0], ["In", "2n", 0.0388, 0.5, 0.3376], ["In", "2n", 0.3508, 0.5, 0.8617]], "relaxed_in": "r²SCAN", "starting_structure": "a calculated one from the Open Quantum Materials Database"}, "values": {"log_moment_slope_with_log_volume": 2.83, "hydrostatic_bulk_modulus_GPa": 92.2}, "ground_state": {"method": "r²SCAN", "program": "dft", "energy_above_hull_meV_per_atom": 26, "magnetic_order": "antiferromagnetic", "kind_of_order_is_decided_in_this_method": false}, "notes_on_the_results": {"notes": ["With 2% less and more volume (steps of 0.02 in ln V), and the shape and atoms relaxed, in the same magnetic order, the pressure changes by +1.94 and −1.75 GPa, which is a bulk modulus of 92.2 GPa. Each 1% of volume changes a by 0.33%, b by 0.35% and c by 0.32%, and the angles too.", "The integral of the spin density's size, which is 0.62 μB per atom, changes by −5.68% when squeezed and by +5.64% when stretched, so d ln m/d ln V is 2.83.", "The remaining notes are on the crystal's structure and ground state.", "The magnetic order is undecided, since the lowest states are too close to rank with confidence."]}, "run_times": {"this_property": ["r²SCAN relaxation in a fixed cell, 7 runs (22 atoms, 220 k-points, spin-polarised): from 2.1 min (3 steps) to 3.6 min (4 steps) on 16 vCPUs, summing to 19 min."]}}